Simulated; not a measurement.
{"formula": "BaMgPdZn2", "space_group": "Imm2", "property": "relaxed structure and formation energy", "method": {"name": "r²SCAN", "program": "dft", "known_error": "On alloys and other crystals with few anions or none in our tests, it missed measured formation enthalpies by 0.05 eV per atom and volumes by 1.5% on average. Its competing phases and elements may have used any of our builds. Put on one zero, their energies agreed within 0.13 meV per atom in nine of ten, but about one magnetic run in fifty ended in another state."}, "notes": ["A learned potential took the relaxation's first steps, and DFT finished it. No distortion of lower symmetry was looked for, except any that an order of spins or orbitals brings, so the crystal may be unstable against one.", "The hull is built from a list of measured and predicted phases of these elements, in the same method. Most of those were relaxed by a learned potential and then loosely by DFT, which in a few left the potential's cell as it was.", "In our tests the cohesive energies of 22 transition metals missed by 0.4 eV per atom on average, and a compound carries its elements' errors in proportion.", "The states at the Fermi level are averaged over about 0.1 eV.", "A label such as Zn1 counts that element's sites, in the structure's order.", "Our list of phases has no other structure of this formula, so none was compared."], "structure": {"cell": {"a": 4.348, "b": 4.415, "c": 11.852}, "sites": [["Ba", "2a", 0, 0, 0], ["Mg", "2b", 0, 0.5, 0.2427], ["Pd", "2a", 0, 0, 0.6111], ["Zn", "2a", 0, 0, 0.3839], ["Zn", "2b", 0, 0.5, 0.7431]], "relaxed_in": "r²SCAN", "before_relaxation": {"source": "a calculated one from the Alexandria database", "space_group": "Imm2", "cell": {"a": 4.465, "b": 4.52, "c": 11.621}, "sites": [["Ba", "2a", 0, 0, 0], ["Mg", "2b", 0, 0.5, 0.2437], ["Pd", "2a", 0, 0, 0.6153], ["Zn", "2a", 0, 0, 0.3867], ["Zn", "2b", 0, 0.5, 0.745]]}}, "values": {"formation_energy_eV_per_atom": -0.355, "energy_above_hull_meV_per_atom": 73, "cohesive_energy_eV_per_atom": 2.51, "band_gap_eV": 0.0, "states_at_fermi_level_per_eV_per_atom": 0.47, "unenhanced_sommerfeld_coefficient_mJ_per_K2_per_mol_of_atoms": 1.1, "density_g_per_cm3": 5.82, "volume_Å3_per_atom": 22.75, "magnetic_order": "none", "dimensions_of_bonding": 3, "is_polar": true, "nearest_neighbours_Å": {"Mg–Pd": 2.68, "Pd–Zn": 2.69, "Ba–Pd": 3.37}, "neighbours": {"Ba": "4 Pd at 3.37 Å, 8 Zn (4 at 3.39, 2 at 3.61 and 2 at 3.76 Å) and 4 Mg (2 at 3.63 and 2 at 3.75 Å)", "Mg": "2 Pd at 2.68 Å, 6 Zn (2 at 2.77 and 4 at 3.10 Å) and 4 Ba (2 at 3.63 and 2 at 3.75 Å) [distorted cuboctahedron]", "Pd": "2 Mg at 2.68 Å, 3 Zn (1 at 2.69 and 2 at 2.71 Å) and 4 Ba at 3.37 Å", "Zn1": "1 Pd at 2.69 Å, 2 Zn at 2.74 Å, 2 Mg at 2.77 Å and 4 Ba at 3.39 Å", "Zn2": "2 Pd at 2.71 Å, 2 Zn at 2.74 Å, 4 Mg at 3.10 Å and 4 Ba (2 at 3.61 and 2 at 3.76 Å) [distorted cuboctahedron]"}, "lowest_mixture_of_other_formulas": [{"formula": "BaZn5", "space_group": "Cmcm", "share_of_atoms": 0.3, "formation_energy_eV_per_atom": -0.26, "structure_is_from": "the Materials Project"}, {"formula": "Ba2PdZn", "space_group": "R3m", "share_of_atoms": 0.3, "formation_energy_eV_per_atom": -0.456, "structure_is_from": "OQMD"}, {"formula": "Mg2PdZn", "space_group": "Cmcm", "share_of_atoms": 0.3, "formation_energy_eV_per_atom": -0.471, "structure_is_by_analogy": true}, {"formula": "MgPd", "space_group": "Pm-3m", "share_of_atoms": 0.1, "formation_energy_eV_per_atom": -0.717, "structure_is_from": "the Materials Project"}], "energy_above_that_mixture_meV_per_atom": 73}, "notes_on_the_results": {"notes": ["The formation energy is relative to bcc Ba, hcp Mg, fcc Pd (ferromagnetic in r²SCAN, unlike the real metal; the moments lower that metal by about 10 meV per Pd atom) and hcp Zn.", "No lower state came from starting with parallel spins."]}, "run_times": {"relaxation_and_ground_state": ["The learned potential PET-MAD, first guess at the structure, which DFT may not use (5 atoms): 11 s on 4 vCPUs (AMD EPYC).", "r²SCAN single point, 5 runs (5 atoms): from 8 s (256 k-points, light settings) to 39 s (75 k-points, spin-polarised) on 4 vCPUs, summing to 99 s.", "r²SCAN relaxation (5 atoms, 432 k-points, 5 steps): 24 s on 4 vCPUs (AMD EPYC).", "r²SCAN single point with band energies (5 atoms, 392 k-points, bands at 306 k-points): 38 s on 4 vCPUs (AMD EPYC).", "Together these used 11 vCPU-minutes."]}}